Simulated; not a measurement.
{"step": "SiH3Cl* → SiH2Cl* + H*", "covered_by": "F*, 24 in the cell, or 15.7 a nm²", "face": "TaSi₂(10-12)", "about": "Part of a network of reactions for the thermal atomic layer deposition of TaSi2 on itself. The slab was cut from the crystal at rev-vdW-DF2's lattice (a = 4.800, c = 6.586 Å), and is 7.6 Å thick, with its lowest 52% of atoms held and Si outermost. In rev-vdW-DF2 it had the lowest surface energy of 24 endings of 6 low-index faces that aren't polar, each in its smallest cell, at chemical potentials midway between those of the film's equilibria with its two neighbouring solids. In rev-vdW-DF2's tests of this slab with Cl, CO and an adatom, a finer k-mesh than the energies' moved an energy of adsorption by up to 0.009 eV (0.6%), a wider cell (where the site was the same) by 0.01 eV (0.7%), and more held layers by 0.06 eV (3.8%), where the percentages are of those energies' mean size.", "method": "Plane-wave PAW DFT in our DFT code. rev-vdW-DF2 made the structures and vibrations, from starts that learned potentials proposed, and r²SCAN+rVV10, optB88-vdW and RPBE are single points on those structures. optB88-vdW is close kin to rev-vdW-DF2, so their agreement shows little. RPBE has no dispersion, so it binds large fragments too weakly, to the slab and to each other. A star marks what is adsorbed. Energies are electronic, with no zero-point energy unless they say so. PET-MAD ran with D3 dispersion. The slab is Ta27Si60, with its lowest 45 atoms held, in a cell of 1.53 nm² by 25 Å, with a dipole correction. Its k-mesh is 2×2 shifted for structures and 3×3 shifted for energies, which are extrapolated from a Gaussian smearing of 0.2 eV. Each energy had a search for lower electronic states. rev-vdW-DF2's also tested for a magnet, and the other methods have spin only where it found one. In a bond or a structure the slab's atoms are marked (s) and the layer's (l), and z is from the slab's highest atom under the layer alone. Atoms count as bonded within 1.22 times the sum of their covalent radii plus 0.1 Å, and hollows of different stacking aren't told apart. Wavenumbers are with the slab held still, so by the reduced mass the stretch of a bond to one of its atoms is too low, by up to about half where that atom is much the lighter. The layer is held still too, so the stretch of a heavy atom's bond to one of its light atoms can be several times too low. The layer's copies are spectators, and whatever the equation names is added to them. Every structure has that same count, which stay whole on the slab but are arranged anew, and its energy is taken against the layer alone, as its own search arranged it, which needn't be the lowest way. What is added can squeeze the spectators into the rest of a small cell, which can cost more than on a wide face at this coverage. Only a metal atom that is added, bare or in a complex, may bond to spectators, and not if one of its ligands is their like. Any other bond to one counts as another species, and so as another step. Whether such a layer would form, or last at a process's temperature, isn't tested here. Each reactant and product is at its lowest found, in a cell of its own with the whole layer. But SiH3Cl* was sought by landing the free molecule, so a lower form may lie behind a barrier. A path may pass through such a form, and the values still count from the given one.", "the_layer_alone_in_rev-vdW-DF2": {"copies_by_their_bonds": {"F to 1 Si": 12, "F to 1 Si and 1 Ta": 11, "F to 2 Si": 1}, "it_rebuilds_the_face": "It moves atoms of the slab by up to about 1.8 Å."}, "search": "The learned potential PET-MAD began 18 scans and 40 guesses with the bonds half made, tried tops in 64 further arrangements of the spectators, and refined the lowest. DFT tried 3 of its lowest paths, and a lower one may exist. Moves between sites, of the spectators too, are taken to be faster than the step.", "known_errors": ["Against 15 barriers of small molecules on Ru, Rh, Ir and NiAl, derived from measurements (three are those of functionals that match molecular beams, one of them RPBE), the mean absolute error was 0.41 eV (46% of the mean size) in rev-vdW-DF2, 0.50 (55%) in r²SCAN+rVV10, 0.35 (39%) in optB88-vdW and 0.16 (18%) in RPBE. On average rev-vdW-DF2 put the 7 from the gas 0.56 eV (77%) too low, the 5 splittings on the surface 0.29 eV (31%) too low and the 3 recombinations 0.28 eV (22%) too high. In rev-vdW-DF2, 29 differences between them of over 0.2 eV (0.87 on average) were 58% off, and 86% had the right sign. So rev-vdW-DF2 missed our pass mark (0.2 eV and 25%, with differences under 50% off and 85% right in sign). RPBE met it. Trends between faces are barely tested. No measured case had a halogen, a precursor or a large ligand, or was on Mo or a silicide.", "That check is of clean faces. Among spectators only two values were checked, water's binding among O on Ru and CO's barrier to burning among O on Rh (with 0.44 of a layer, against the measured 0.5), and the mean absolute error was 0.18 eV (20% of the mean size) in rev-vdW-DF2, 0.33 (37%) in r²SCAN+rVV10, 0.18 (21%) in optB88-vdW and 0.27 (30%) in RPBE. These are too few for a pass.", "A lower arrangement may exist. A fragment that is no step's reactant has seldom had such a start.", "Of 161 random states and tops on covered faces, a search twice as long from another seed found one lower by over 0.1 eV for 29 (18%), by 1.12 eV at most, and only a higher one for 25. It found one for 1 of the 2 that had none.", "In 14 random cases with no spin in the narrower cells, VASP's r²SCAN+rVV10 gave the saddles' heights over their two ends within 0.008 eV of this program's on average (1.0% of their mean size), and 0.04 eV at worst."], "outcome": "The top is a saddle that was converged on DFT's forces, with a negative curvature along its mode. DFT relaxations from its two sides gave the structures before and after it. Those could stop at 0.05 eV/Å, so either may be a shelf and no true minimum. The saddle's mode hardly changes the reacting Si–H distance, so it's mainly another motion, such as a turn, a slide or an approach to the slab.", "top_above_the_free_molecule_eV": {"covered": {"r²SCAN+rVV10": -0.46, "optB88-vdW": 0.27, "RPBE": 1.06, "signs": "differ"}, "clean": {"rev-vdW-DF2": -0.92, "r²SCAN+rVV10": -0.98, "optB88-vdW": -0.75}}, "top_above_the_products_eV": {"covered": {"r²SCAN+rVV10": -0.67, "optB88-vdW": 0.29, "RPBE": -0.01}, "clean": {"rev-vdW-DF2": 0.45, "r²SCAN+rVV10": 0.55, "optB88-vdW": 0.37, "RPBE": 0.38}}, "rise_of_the_top_from_the_clean_face_eV": {"r²SCAN+rVV10": 0.52, "optB88-vdW": 1.02, "RPBE": 1.21, "signs": "agree"}, "rates": {"about": "By transition-state theory, at kT/h over the highest in free energy of the top and the two sides, with no tunnelling, diffusion or count of equivalent paths. Where two fragments meet, a constant is per site, and is to be multiplied by both coverages. The adsorbate's atoms vibrate harmonically on a rigid slab, with imaginary modes and those under 50 cm⁻¹ raised to that, which understates the entropy of what is loosely bound. They leave out the layer's own vibrations and the entropy of its arrangements. The reactants apart have no energy here, so no rise to them is counted.", "°C": [200, 300, 400], "backward": {"rev-vdW-DF2_zero_point_change_to_the_top_eV": -0.01, "rev-vdW-DF2_prefactor_over_the_top_at_300_°C_per_s": "1.4e+12", "log10_rate_constant_per_s": {"rev-vdW-DF2": [12.6, 12.6, 12.5], "r²SCAN+rVV10": [13.0, 13.1, 13.1], "optB88-vdW": [9.2, 9.8, 10.1], "RPBE": [12.4, 12.4, 12.3], "range": [3.8, 3.3, 3.0], "range_without_RPBE": [3.8, 3.3, 3.0]}}}, "in_rev-vdW-DF2": {"apart": {"H*": "H to 1 Si and 1 Ta", "SiH2Cl*": "Si to 1 Si"}, "along_the_path": {"before": {"eV_against_the_top_on_the_structures_mesh": -0.25, "parting_Si1–H3_Å": 1.58, "bonded": "H to 1 Ta"}, "top": {"eV_against_the_top_on_the_structures_mesh": 0.0, "parting_Si1–H3_Å": 1.58, "bonded": "Si to 1 Si and 1 Ta; H to 1 Ta"}, "after": {"eV_against_the_top_on_the_structures_mesh": -0.46, "parting_Si1–H3_Å": 2.46, "bonded": "Si to 1 Si and 2 Ta; H to 1 Ta; H to 1 Si and 1 Ta"}}, "at_the_top": {"bonds_to_the_slab_Å": {"Si1–Si(s)": [2.93], "Si1–Ta(s)": [3.1], "H3–Ta(s)": [1.97]}, "own_bonds_Å": {"Si1–H2": 1.51, "Si1–H3": 1.58, "Si1–H4": 1.48, "Si1–Cl5": 2.04}, "bader_charge_e": 0.05, "bader_charges_e": {"Si1": 2.61, "H2": -0.63, "H3": -0.63, "H4": -0.61, "Cl5": -0.69}, "work_function_eV": {"the_layer_alone": 6.37, "with_it": 5.93}, "wavenumbers_cm-1": "53i 63 93 169 188 343 533 631 704 808 854 1145 1688 1989 2244", "to_the_nearest_spectators_Å": ["H4–F(l) 2.24", "H2–F(l) 2.35", "H3–F(l) 2.94"], "structure_Å": "Si1 0.00 0.00 0.51; H2 -1.10 0.70 -0.24; H3 0.57 -1.27 -0.25; H4 1.09 0.92 0.88; Cl5 -0.70 -0.75 2.27; Ta(s) 0.76 -1.28 -2.21; Si(s) 1.67 1.06 -1.65; F(l) 2.65 1.83 -0.45; F(l) -3.44 0.52 -0.22; F(l) 2.98 -2.84 0.36"}}, "notes": ["In rev-vdW-DF2 the reactant's state has a rearranged layer and slab, which by themselves lie 0.66 eV below those against which the top is taken. The path wasn't joined to it, so no energy or rate is taken from that state.", "The two faces' tops are bound in unlike ways, so their difference includes a change of path.", "Where a top lies below the reactants or the products, the barrier is only the rise to the higher of those."], "notes_on_the_results": {"doubts": ["H*, with the layer, moves an atom of the slab by about 1.8 Å, so it doesn't simply lie on the face as that was cut.", "SiH2Cl*, with the layer, moves an atom of the slab by about 1.81 Å, so it doesn't simply lie on the face as that was cut.", "The top, with the layer, moves an atom of the slab by about 1.77 Å, so it doesn't simply lie on the face as that was cut."]}, "run_times": ["a search for a fragment's layers with the learned potential PET-MAD (123 atoms): 4,101 s on 16 vCPUs (AMD EPYC).", "anneals by molecular dynamics, and relaxations with a learned potential, and not DFT (111 atoms): 147 s on one shared H100.", "relaxations with a learned potential, and not DFT (111 atoms): 2 s on one shared H100.", "rev-vdW-DF2 relaxation of a slab in our DFT code, 5 runs (111 atoms): 88 to 185 s each on 16 vCPUs (AMD EPYC).", "rev-vdW-DF2 single point on a slab in our DFT code, with a search for lower electronic states, 4 runs (111 to 116 atoms): 29 to 452 s each on 16 vCPUs (AMD EPYC).", "a search for a fragment's poses with the learned potential PET-MAD (92 atoms): 499 s on 16 vCPUs (AMD EPYC).", "a search for a step's saddles with the learned potential PET-MAD, 2 runs (92 to 116 atoms): 493 to 2,537 s each on 16 vCPUs (AMD EPYC, Intel Xeon).", "a search for a fragment's poses among spectators with the learned potential PET-MAD (116 atoms): 2,934 s on 16 vCPUs (Intel Xeon).", "rev-vdW-DF2 search for a saddle and its ends in our DFT code, with the learned potential PET-MAD choosing the steps (116 atoms): 1,808 s on 16 vCPUs (AMD EPYC).", "r²SCAN+rVV10 single point on a slab in our DFT code, with a search for lower electronic states, 2 runs (111 to 116 atoms): 363 to 518 s each on 16 vCPUs (Intel Xeon).", "optB88-vdW single point on a slab in our DFT code, with a search for lower electronic states, 2 runs (111 to 116 atoms): 70 to 94 s each on 16 vCPUs (AMD EPYC).", "RPBE single point on a slab in our DFT code, with a search for lower electronic states, 2 runs (111 to 116 atoms): 65 to 66 s each on 16 vCPUs (AMD EPYC).", "rev-vdW-DF2 force constants of an adsorbate by finite differences in our DFT code (116 atoms): 1,766 s on 16 vCPUs (Intel Xeon)."]}